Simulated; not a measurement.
{"material": "amorphous Ti₆₄Hf₁₄Nb₁₃Si₉ oxide", "nominal_atomic_percent": {"Hf": 4.57, "Nb": 4.24, "O": 67.37, "Si": 2.94, "Ti": 20.88}, "how_its_cells_were_made": "The learned potential PET-MAD-S 1.6 cooled 6 melts of about 100 atoms (starting temperature 3000 to 3300 K) at 66 to 74 K/ps, with its pressure corrected to DFT's, to 45% of their starting temperature, and then to 300 K in a few ps. VASP, in r²SCAN+rVV10 without spin, then relaxed each glass's atoms and volume at 0 K. Springs kept the hot anions from pairing. So fast a quench leaves more disorder than a real glass has, and the composition may really crystallise or unmix.", "cell": "Number 2 of 6. One cell's values scatter about the glass's.", "atoms_in_the_cell": {"Hf": 4, "Nb": 4, "O": 66, "Si": 3, "Ti": 21}, "structure": {"method": "A learned potential's quench, last relaxed in r²SCAN+rVV10 by our DFT code.", "cubic_cell_side_angstrom": 10.533, "positions_angstrom": {"Hf": [[5.79, 6.67, 1.91], [0.71, 10.43, 3.73], [8.29, 5.84, 9.76], [0.88, 0.93, 10.49]], "Nb": [[3.0, 5.89, 5.93], [4.41, 1.0, 10.26], [7.32, 4.15, 3.75], [7.79, 0.49, 2.39]], "O": [[1.38, 4.57, 2.78], [2.07, 2.07, 7.13], [8.43, 1.18, 7.73], [4.4, 0.76, 8.39], [3.29, 5.37, 10.09], [1.36, 6.47, 5.22], [7.03, 7.22, 0.41], [4.32, 1.68, 5.82], [6.35, 0.06, 6.67], [3.62, 9.68, 2.45], [2.44, 6.89, 2.29], [9.89, 3.39, 6.47], [7.85, 1.89, 5.24], [1.41, 4.08, 8.6], [0.28, 2.89, 1.15], [7.38, 6.36, 8.1], [2.63, 10.04, 10.46], [9.94, 10.19, 0.13], [3.05, 3.4, 1.36], [8.58, 4.66, 0.94], [4.58, 1.46, 1.67], [7.94, 1.63, 0.9], [1.41, 0.87, 2.01], [4.97, 7.25, 8.8], [1.0, 10.33, 8.54], [2.02, 7.64, 10.1], [8.31, 3.69, 9.19], [3.38, 9.16, 7.39], [3.36, 2.25, 3.54], [0.92, 2.35, 4.2], [0.91, 7.62, 7.89], [4.02, 3.62, 8.11], [5.12, 5.39, 6.8], [1.1, 8.88, 2.39], [2.61, 2.02, 9.77], [7.22, 5.84, 3.16], [7.93, 9.32, 1.79], [10.44, 0.75, 5.76], [3.13, 4.06, 5.53], [5.75, 2.32, 10.05], [10.06, 5.48, 8.68], [9.54, 7.34, 10.32], [9.04, 6.65, 5.96], [6.5, 3.4, 2.04], [5.45, 3.53, 4.26], [4.46, 5.17, 2.21], [4.46, 7.76, 0.82], [7.21, 4.6, 5.61], [4.65, 9.64, 4.94], [6.21, 0.57, 3.34], [9.14, 3.61, 3.56], [6.39, 7.8, 5.78], [5.76, 8.07, 3.21], [0.89, 5.41, 0.43], [4.04, 7.06, 4.89], [5.37, 10.01, 0.01], [7.47, 9.09, 9.31], [10.47, 1.95, 8.98], [9.39, 0.73, 3.38], [6.12, 4.93, 10.04], [10.08, 6.39, 2.69], [2.44, 0.29, 4.72], [0.22, 8.64, 4.68], [6.34, 2.68, 7.18], [2.78, 6.09, 7.74], [9.5, 9.2, 7.1]], "Si": [[7.23, 1.41, 6.69], [5.24, 8.16, 4.72], [2.58, 2.95, 8.42]], "Ti": [[7.21, 3.17, 0.12], [10.34, 7.79, 6.33], [9.64, 2.38, 5.01], [5.17, 3.62, 6.21], [2.49, 2.08, 5.36], [8.71, 8.87, 0.09], [2.77, 8.54, 1.21], [4.73, 5.4, 8.87], [4.25, 0.41, 3.46], [2.67, 5.25, 1.32], [5.89, 8.34, 9.87], [10.04, 0.35, 7.49], [4.65, 3.23, 2.47], [2.14, 8.93, 8.67], [9.99, 3.57, 8.3], [4.54, 0.04, 6.73], [0.89, 7.25, 3.39], [1.63, 2.71, 2.43], [10.25, 4.72, 1.71], [7.27, 6.32, 6.36], [1.33, 6.06, 9.14]]}}, "density": {"method": "The volume that VASP's r²SCAN+rVV10 gave after the learned potential's quench.", "known_error": "It was 4% from the measured density (root mean square) in 45 oxide glasses and dense films.", "g_per_cm3": 4.59}, "thermal_conductivity": {"method": "Calculated by the harmonic theory of Allen and Feldman, in r²SCAN+rVV10 without spin, by our plane-wave PAW DFT code. That relaxed the cell's atoms again at its volume, to 0.003 eV/Å, and found its force constants by perturbation theory, at 500 eV and Γ. They were interpolated to 4×4×4 wavevectors, with the long-ranged forces of the Born charges. A mode's diffusivity sums its couplings to the others by the heat flux, and we gave that sum's delta function a Gaussian's standard deviation of 1.2 meV, which is four spacings of the lower half of the modes. The modes have Bose–Einstein statistics, and the structure is frozen at every temperature. Anharmonicity, the long free paths of sound waves, any electrons' heat and a film's interfaces are left out.", "known_error": "It usually reads low, and it failed its check on films. For about 55 bulk oxide glasses at room temperature, it gave a median 0.8 of the measured value, and 0.65 to 1.1 for eight in ten. About a quarter of those were measured as diffusivities, which we multiplied by our own heat capacities. For 19 oxide and nitride films the median was 0.8 too, but that range was 0.5 to 1.6, and it predicted the changes between one laboratory's films no better than assuming none. In–Zn and In–Ga–Zn oxides read 0.45 to 0.75, and no oxide of Hf or Zr could be checked. Other temperatures are nearly unchecked, and the cold values can be much lower still, as Si₃N₄'s was at 100 K.", "at_300_k_w_per_m_k": 0.987, "along_x_y_and_z_at_300_k_w_per_m_k": [0.975, 1.03, 0.956], "by_temperature_w_per_m_k": {"100 K": 0.443, "150 K": 0.647, "200 K": 0.798, "250 K": 0.907, "300 K": 0.987, "400 K": 1.09, "500 K": 1.15, "600 K": 1.19}}, "dielectric_response": {"method": "Perturbation theory in r²SCAN+rVV10 by our DFT code, on a shifted 2×2×2 mesh, with the ions' part from the harmonic modes at Γ. One soft mode can dominate that part in a cell.", "known_error": "These weren't themselves checked against measurements. In 356 oxide cells both constants were a median 2% above those of a method in VASP, whose static constant erred by about 25% against measured oxides. That one was 1.6 to 1.8 times too high for five of nine films with much La or Zr, and only 0.4 to 0.6 of the four highest measured constants, those of Nb₂O₅, SrTa₂O₆, LaLuO₃ and a bismuth borate.", "electronic_dielectric_constant": 4.96, "static_dielectric_constant": 26.1, "mean_born_charges_e": {"Hf": 5.46, "Nb": 5.86, "O": -2.53, "Si": 4.01, "Ti": 5.21}}, "run_times": ["r²SCAN+rVV10 relaxation, perturbation theory with a field and Allen–Feldman sums in our DFT code (98 atoms): 504 s on 16 vCPUs (AMD EPYC)."]}